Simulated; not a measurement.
{"formula": "Nb2SnC", "space_group": "P6_3/mmc", "property": "the elastic constants, and the bulk, shear and Young's moduli", "method": {"name": "small strains, starting from the crystal as relaxed in revPBE+D3", "program": "our DFT code", "run_in": "revPBE+D3", "as_run": ["Our DFT code strained the relaxed crystal, in revPBE+D3."], "in_general": "The cell is strained slightly along each independent direction, its atoms are relaxed, and the elastic constants are read from the stresses, in the ground state's own method and magnetic order. The moduli are Hill's means for a dense polycrystal at 0 K. They say how a perfect crystal gives at first, and nothing of when it yields or breaks. Our DFT code, VASP or ABINIT gives the forces and stresses, and our own scripts fit the constants to them. Outside our DFT code they also relax the atoms, and they correct VASP's stress for its cutoff."}, "notes": ["Our DFT code strained the relaxed crystal, in revPBE+D3."], "structure": {"cell": {"a": 3.204, "c": 13.732}, "sites": [["Nb", "4f", "1/3", "2/3", 0.5839], ["Sn", "2c", "1/3", "2/3", 0.25], ["C", "2a", 0, 0, 0]], "relaxed_in": "revPBE+D3", "starting_structure": "a calculated one from the Materials Project"}, "values": {"bulk_modulus_in_GPa": 185, "shear_modulus_in_GPa": 96, "Young's_modulus_in_GPa": 246}, "notes_on_the_results": {"notes": ["Elastic constants in GPa (atoms relaxed under strains of about 2%, x along a and y in the plane of a and b): C₁₁ = 288, C₁₂ = 108, C₁₃ = 144, C₃₃ = 298, C₄₄ = 122.", "A polycrystal, by Hill's mean: bulk modulus 185 GPa, shear modulus 96.3 GPa, Young's modulus 246 GPa, Poisson's ratio 0.28."]}, "run_times": {"this_calculation": ["Our DFT code, revPBE+D3 relaxation in a fixed cell for the elastic constants, 4 runs (8 atoms, 2,205 k-points): from 6 s (3 steps) to 60 s (5 steps) on 16 vCPUs (AMD EPYC), summing to 2.0 min."]}}